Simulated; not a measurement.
{"formula": "SrHgZn2F8", "space_group": "I-4", "property": "refractive index and optical absorption", "method": {"name": "r²SCAN by independent particles, moved to HSE06's gap, without excitons, local fields, phonons or spin–orbit coupling", "program": "dft", "known_error": "In our tests on 54 crystals with direct gaps over 1.2 eV, it missed the refractive index measured below the gap by 3% on average, while Abbe numbers were about a quarter too high, and absorption near the edge was often only half the measured."}, "notes": ["If p, d or f levels of Hg form a band edge, spin–orbit coupling mixes them, which can brighten a weak or forbidden transition, though not one that parity forbids, and can shrink the spread between polarisations.", "The onsets rest on HSE06's gap, which is too narrow in such halides, and leave out excitons, which lower a real edge and so take back part of that error. In our tests on five, that gap lay from 1.5 eV under the measured edge of absorption to 0.3 above it.", "The remaining notes are on the crystal's structure and ground state.", "The gap of a halide in r²SCAN is typically 25 to 35% too narrow, by our tests.", "With spin–orbit coupling a gap in r²SCAN is usually too narrow, so it needn't be nearer the real one than the gap without."], "caution": "Some of these results are doubtful; see the notes after them.", "structure": {"cell": {"a": 5.381, "c": 11.344}, "sites": [["Sr", "2a", 0, 0, 0], ["Hg", "2c", 0, 0.5, 0.25], ["Zn", "2b", 0, 0, 0.5], ["Zn", "2d", 0, 0.5, 0.75], ["F", "8g", 0.1678, 0.2528, 0.4103], ["F", "8g", 0.1796, 0.7505, 0.8359]], "relaxed_in": "r²SCAN", "starting_structure": "a calculated one from the Alexandria database"}, "values": {"refractive_index_at_long_wavelengths": 1.55, "electronic_permittivity": 2.4, "refractive_index_at_589_nm": 1.56, "refractive_index_at_589_nm_by_polarisation": {"across c": 1.57, "along c": 1.56}, "birefringence_at_long_wavelengths": 0.003, "birefringence_at_589_nm": 0.003, "abbe_number": 58, "onset_of_direct_absorption_at_1_per_μm_eV": 5.49, "onset_above_band_gap_eV": 0.33, "onset_of_direct_absorption_at_10_per_μm_eV": 6.08, "direct_absorption_at_589_nm_per_μm": 0, "efficiency_of_an_ideal_solar_cell_0.5_μm_thick_by_direct_absorption_percent": 0.0}, "ground_state": {"method": "r²SCAN", "program": "dft", "energy_above_hull_meV_per_atom": 27, "magnetic_order": "none"}, "notes_on_the_results": {"notes": ["Every transition is moved up by 1.62 eV, which makes the least direct gap 5.40 eV, as in HSE06. The band gap in HSE06 is 5.16 eV, and without phonons nothing is absorbed between the two.", "The transition across r²SCAN's least direct gap, at Γ, is weak: its Kane energy 2|p|²/m is 0.48 eV, as a mean over polarisations (0.00 across c and 1.4 along c). The first transition at that point whose mean Kane energy is 1 eV or more lies 0.34 eV higher.", "Some polarisation reaches 1 per μm at 5.42 eV, and at 5.60 eV all of them do, a spread of 0.17 eV. By axis, it is first reached at 5.60 eV across c and 5.42 eV along c.", "Up to 12 eV, the mean ε₂, smoothed by 0.1 eV, has peaks of 0.98 at 6.7 eV, 0.99 at 8.1 eV, 1.2 at 9.4 eV and 1.2 at 10.2 eV.", "Spin–orbit coupling, which is left out, narrows the least direct gap by 0.18 eV, and may move the onsets by as much."]}, "run_times": {"this_property": ["HSE06 single point with band energies (12 atoms, 32 k-points, bands at 4 k-points): 28 s on 16 vCPUs (Intel Xeon).", "r²SCAN single point with independent-particle optics (12 atoms, 128 k-points, 96 bands, k·p interpolation between the k-points): 62 s on 4 vCPUs (Intel Xeon).", "r²SCAN single point with independent-particle optics (12 atoms, 128 k-points, 1 k-point for the optics, 27 empty bands): 27 s on 4 vCPUs (Intel Xeon).", "Together these used 13 vCPU-minutes."]}}